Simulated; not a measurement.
{"formula": "Ba2ZrTaS6", "space_group": "P2_1/c", "property": "band gap", "method": {"name": "HSE06, without phonons or spin–orbit coupling, but for the values that name the coupling", "program": "dft", "known_error": "In our tests HSE06 closed several narrow gaps, of up to 0.3 eV, and an optical one of 0.75 eV. A zero can also be false where the real crystal has a lower symmetry."}, "notes": ["The calculation keeps the crystal's symmetry, so it could miss a gap that needs orbitals or charges to order, or atoms to pair."], "structure": {"cell": {"a": 6.974, "b": 6.978, "c": 12.076, "beta": 125.22}, "sites": [["Ba", "4e", 0.2558, 0.0298, 0.7501], ["Zr", "2a", 0, 0, 0], ["Ta", "2d", 0.5, 0, 0.5], ["S", "4e", 0.2081, 0.0009, 0.2549], ["S", "4e", 0.252, 0.7176, 0.0245], ["S", "4e", 0.3069, 0.2269, 0.0241]], "relaxed_in": "r²SCAN", "starting_structure": "a calculated one from the Open Quantum Materials Database"}, "values": {"band_gap_eV": 0.0, "band_gap_with_spin_orbit_eV": 0.0}, "ground_state": {"method": "r²SCAN", "program": "dft", "energy_above_hull_meV_per_atom": 38, "band_gap_eV": 0.0, "band_gap_with_spin_orbit_eV": 0.0, "magnetic_order": "none"}, "notes_on_the_results": {"notes": ["When HSE06 is made self-consistent with spin–orbit coupling, there is still no gap."]}, "run_times": {"this_property": ["HSE06 single point with band energies (20 atoms, 36 k-points, bands at 12 k-points): 5.6 min on 32 vCPUs (AMD EPYC).", "HSE06 single point (20 atoms, 36 k-points): 1.8 min on 32 vCPUs (AMD EPYC).", "r²SCAN+SOC single point with band energies (20 atoms, 75 k-points, with a search for the band edges over many further k-points): 50 s on 16 vCPUs (AMD EPYC).", "HSE06+SOC single point with band energies (20 atoms, 36 k-points, bands at 2 k-points): 3.7 h on 16 vCPUs (AMD EPYC).", "Together these used 63 vCPU-hours."]}}